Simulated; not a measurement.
{"formula": "CuTiTaS4", "space_group": "Imma", "property": "Bader charges", "method": {"name": "r²SCAN, with Bader's analysis of the density", "program": "our DFT code", "known_error": "In our tests on over 100 crystals, our DFT code's and VASP's mean charges of an element differed by 0.01 e in the median, and by about 0.3 e at most, in perchlorates, where our DFT code's match a calculation with all the electrons."}, "notes": ["A Bader charge is not an oxidation state: in a salt it's usually smaller, and in an alloy it also counts how the atoms share the space.", "Our own script averages the atoms' charges, and gives any maximum of the density on a bond between two like atoms of a non-metal or metalloid to those atoms.", "Electrons between the atoms, as in an electride, count as an atom's unless the density has a maximum there.", "The values leave out spin–orbit coupling.", "The remaining notes are on the crystal's structure and ground state.", "Without a U, r²SCAN can turn an insulating sulfide or selenide with moments into a metal, as r²SCAN did GaV₄S₈ in our tests, though most such metals had no gap in HSE06 either."], "caution": "The crystal's structure or ground state is in some doubt; see the notes after the results.", "values": {"mean_charges_e": {"Cu": 0.6, "Ti": 1.72, "Ta": 2.0, "S": -1.08}, "mean_basin_volumes_Å3": {"Cu": 13.2, "Ti": 9.5, "Ta": 12.6, "S": 22.6}}, "structure": {"cell": {"a": 6.983, "b": 7.191, "c": 10.013}, "sites": [["Cu", "4e", 0, 0.25, 0.6266], ["Ti", "4a", 0, 0, 0], ["Ta", "4c", 0.25, 0.25, 0.25], ["S", "8h", 0, 0.0057, 0.2471], ["S", "8i", 0.2414, 0.25, 0.0036]], "relaxed_in": "r²SCAN", "starting_structure": "a calculated one from the Alexandria database"}, "ground_state": {"method": "r²SCAN", "program": "our DFT code", "energy_above_hull_meV_per_atom": 48, "magnetic_order": "antiferromagnetic"}, "notes_on_the_results": {"notes": ["The remaining notes are on the crystal's structure and ground state.", "DFT often gives a metal weak moments that the real one lacks, so this one's may not be real."]}, "run_times": {"this_property": ["Our DFT code, r²SCAN single point with Bader charges (28 atoms, 192 k-points, spin-polarised): 2.3 min on 16 vCPUs (AMD EPYC)."]}}